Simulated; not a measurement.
{"formula": "TiRhPtZn", "space_group": "I-4m2", "property": "plasma frequency and Fermi velocity", "method": {"name": "r²SCAN", "program": "The DFT code and BoltzTraP2 26.3.1", "known_error": "In our tests on 28 metals, its plasma frequencies missed the measured ones by 13% in the median and were mostly too high, most of all in the magnets Fe and FeSn, at 1.7 and 2.6 times the measured."}, "notes": ["BoltzTraP2 interpolated the bands from 301 irreducible k-points. The sums over the Fermi surface are at 300 K, without spin–orbit coupling. The plasma frequency is Drude's, unscreened. All electrons are taken to have one mean free path λ, which isn't calculated. Correlations that make electrons heavier are left out."], "structure": {"cell": {"a": 4.046, "c": 6.973}, "sites": [["Ti", "2a", 0, 0, 0], ["Rh", "2c", 0, 0.5, 0.25], ["Pt", "2d", 0, 0.5, 0.75], ["Zn", "2b", 0, 0, 0.5]], "relaxed_in": "r²SCAN", "starting_structure": "a calculated one from the Alexandria database"}, "values": {"plasma_frequency_eV": 4.9, "rms_fermi_velocity_1e5_m_per_s": 6.4, "resistivity_times_mean_free_path_1e-16_ohm_m2": 13.4, "lowest_plasma_frequency_eV": 2.53, "highest_plasma_frequency_eV": 7.7, "resistivity_times_mean_free_path_along_best_axis_1e-16_ohm_m2": 5.54, "resistivity_times_mean_free_path_along_worst_axis_1e-16_ohm_m2": 45.3}, "ground_state": {"method": "r²SCAN", "program": "dft", "energy_above_hull_meV_per_atom": 0, "magnetic_order": "none"}, "notes_on_the_results": {"notes": ["The plasma frequency is 2.53 eV in the ab plane and 7.70 along c, with a root mean square of 4.90. On their own k-mesh, these sums have 0.32 states per eV and atom at the Fermi level.", "The resistivity times λ is 45.3 × 10⁻¹⁶ Ω m² in the ab plane and 5.54 along c, with a harmonic mean of 13.4."]}, "run_times": {"this_property": ["r²SCAN single point with band energies, 3 runs (4 atoms, 800 k-points): from 14 s (bands at 163 k-points) to 17 s (bands at 320 k-points) on 4 vCPUs (AMD EPYC), summing to 48 s.", "BoltzTraP2, band interpolation and Boltzmann transport, 2 runs (4 atoms, 4 bands): 12 s (163 irreducible k-points) and 13 s (301 irreducible k-points) on 4 vCPUs (AMD EPYC).", "Together these used 4.9 vCPU-minutes."]}}